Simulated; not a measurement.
{"formula": "TaNiSi", "space_group": "Pnma", "property": "Bader charges", "method": {"name": "r²SCAN, with Bader's analysis of the density", "program": "our DFT code", "known_error": "In our tests on over 100 crystals, our DFT code's and VASP's mean charges of an element differed by 0.01 e in the median, and by about 0.3 e at most, in perchlorates, where our DFT code's match a calculation with all the electrons."}, "notes": ["A Bader charge is not an oxidation state: in a salt it's usually smaller, and in an alloy it also counts how the atoms share the space.", "Our own script averages the atoms' charges, and gives any maximum of the density on a bond between two like atoms of a non-metal or metalloid to those atoms.", "Electrons between the atoms, as in an electride, count as an atom's unless the density has a maximum there.", "The values leave out spin–orbit coupling."], "structure": {"cell": {"a": 6.18, "b": 3.668, "c": 7.011}, "sites": [["Ta", "4c", 0.0163, 0.25, 0.1769], ["Ni", "4c", 0.1562, 0.25, 0.5704], ["Si", "4c", 0.2828, 0.25, 0.8856]], "relaxed_in": "r²SCAN", "starting_structure": "a calculated one from the Materials Project"}, "values": {"mean_charges_e": {"Ta": 1.21, "Ni": -0.67, "Si": -0.55}, "mean_basin_volumes_Å3": {"Ta": 13.8, "Ni": 12.3, "Si": 13.7}}, "ground_state": {"method": "r²SCAN", "program": "our DFT code", "energy_above_hull_meV_per_atom": 0, "magnetic_order": "none"}, "run_times": {"this_property": ["Our DFT code, r²SCAN single point with Bader charges (12 atoms, 540 k-points): 67 s on 4 vCPUs (AMD EPYC)."]}}